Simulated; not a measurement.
{"formula": "SnGe2Si", "space_group": "I-42d", "property": "Seebeck coefficient against doping and temperature", "of": {"carriers": "holes"}, "method": {"name": "Boltzmann equation at a constant relaxation time, on r²SCAN's bands with spin–orbit coupling", "program": "The DFT code and BoltzTraP2 26.3.1", "known_error": "In our tests on 18 doped crystals with gaps under 1 eV in r²SCAN, it missed 76 measured coefficients by 24 μV/K in the median, and nine in ten by under 100."}, "notes": ["BoltzTraP2 interpolated the bands from 493 k-points that symmetry leaves distinct, and misses further points near the edges by about 2 meV.", "Each mass is that of one parabolic band with as many holes and the same conductivity or Seebeck coefficient. Those are of the holes alone, and count the undoped crystal's own among them.", "The values without an axis are for grains of all orientations side by side.", "While one sign of carrier conducts, the coefficient depends on how the relaxation time changes with energy, and not on its length. The second set of values has scattering in proportion to the density of states, which in doped crystals missed measurements by more, nearly always falling short, and sometimes had the wrong sign.", "Doping only moves the Fermi level in the static crystal's bands, which is crude at 10²¹ per cm³. Phonon drag and polarons are left out, and whether the crystal can be so doped or so heated isn't calculated."], "caution": "Some of these results are doubtful; see the notes after them.", "structure": {"cell": {"a": 5.837, "c": 11.575}, "sites": [["Sn", "4a", 0, 0, 0], ["Ge", "8d", 0.2837, 0.25, 0.125], ["Si", "4b", 0, 0, 0.5]], "relaxed_in": "r²SCAN", "starting_structure": "a calculated one from the Alexandria database"}, "values": {"net_doping_per_cm3": [1e+18, 1e+19, 1e+20, 1e+21], "seebeck_coefficient_microvolt_per_K": {"300 K": [395, 211, 84, 31], "600 K": [476, 320, 156, 61], "900 K": [-28, 337, 213, 87]}, "seebeck_coefficient_with_scattering_by_density_of_states_microvolt_per_K": {"300 K": [312, 141, 36, 14], "600 K": [409, 233, 83, 27], "900 K": [141, 274, 128, 39]}, "seebeck_coefficient_by_axis_microvolt_per_K": {"a": {"300 K": [397, 211, 84, 32], "600 K": [472, 320, 156, 61], "900 K": [-61, 331, 213, 88]}, "c": {"300 K": [393, 210, 85, 31], "600 K": [485, 320, 157, 60], "900 K": [46, 349, 212, 86]}}, "conductivity_over_relaxation_time_1e18_per_ohm_m_s": {"300 K": [0.099, 0.96, 8.7, 73], "600 K": [0.094, 0.89, 8.4, 72], "900 K": [0.39, 0.91, 8.1, 71]}, "conductivity_over_relaxation_time_by_axis_1e18_per_ohm_m_s": {"a": {"300 K": [0.096, 0.95, 8.5, 72], "600 K": [0.092, 0.88, 8.2, 71], "900 K": [0.41, 0.9, 7.9, 70]}, "c": {"300 K": [0.1, 1.0, 9.1, 75], "600 K": [0.097, 0.93, 8.8, 74], "900 K": [0.36, 0.94, 8.4, 73]}}, "undoped_seebeck_coefficient_microvolt_per_K": {"300 K": -366, "600 K": -212, "900 K": -153}, "undoped_seebeck_coefficient_with_scattering_by_density_of_states_microvolt_per_K": {"300 K": 164, "600 K": 74, "900 K": 51}, "undoped_seebeck_coefficient_by_axis_microvolt_per_K": {"a": {"300 K": -425, "600 K": -253, "900 K": -184}, "c": {"300 K": -229, "600 K": -116, "900 K": -80}}, "undoped_conductivity_over_relaxation_time_1e18_per_ohm_m_s": {"300 K": 3.2e-05, "600 K": 0.03, "900 K": 0.4}, "undoped_conductivity_over_relaxation_time_by_axis_1e18_per_ohm_m_s": {"a": {"300 K": 3.3e-05, "600 K": 0.032, "900 K": 0.42}, "c": {"300 K": 2.9e-05, "600 K": 0.027, "900 K": 0.36}}, "undoped_carriers_of_each_sign_per_cm3": {"300 K": 120000000000000.0, "600 K": 1.3e+17, "900 K": 1.9e+18}, "fermi_level_below_the_valence_band_top_eV": {"300 K": [-0.04, 0.03, 0.15, 0.46], "600 K": [-0.16, -0.04, 0.13, 0.45], "900 K": [-0.23, -0.12, 0.09, 0.44]}, "conductivity_mass_in_electron_masses": {"300 K": [0.29, 0.29, 0.32, 0.39], "600 K": [0.31, 0.32, 0.34, 0.39], "900 K": [0.33, 0.34, 0.35, 0.4]}, "seebeck_mass_in_electron_masses": {"300 K": [0.47, 0.49, 0.64, 1.0], "600 K": [0.58, 0.6, 0.7, 1.0], "900 K": [0.7, 0.71, 0.77, 1.0]}, "highest_power_factor_over_relaxation_time_1e10_W_per_m_K2_s": {"300 K": 7.3, "600 K": 27, "900 K": 55}, "doping_at_that_power_factor_per_cm3": {"300 K": 7e+20, "600 K": 7e+20, "900 K": 8e+20}, "seebeck_coefficient_at_that_power_factor_microvolt_per_K": {"300 K": 38, "600 K": 72, "900 K": 97}, "with_a_coefficient_of_at_least_100_microvolt_per_K": {"highest_power_factor_over_relaxation_time_1e10_W_per_m_K2_s": {"300 K": 5.9, "600 K": 25, "900 K": 55}, "doping_at_that_power_factor_per_cm3": {"300 K": 7e+19, "600 K": 3e+20, "900 K": 7e+20}, "seebeck_coefficient_at_that_power_factor_microvolt_per_K": {"300 K": 101, "600 K": 101, "900 K": 101}}, "gap_of_these_bands_eV": 0.59}, "ground_state": {"method": "r²SCAN", "program": "dft", "energy_above_hull_meV_per_atom": 38, "magnetic_order": "none"}, "notes_on_the_results": {"notes": ["The undoped crystal's own electrons and holes change the coefficient by 10 μV/K or more up to 10¹⁸ per cm³ at 600 K and up to 10¹⁹ at 900 K, and the second set's often at heavier doping and lower temperature too. Those values, of which some even have their sign reversed, hang on the gap, and on giving electrons and holes the same relaxation time. r²SCAN usually makes a gap too narrow. HSE06 gives these bands a gap of 0.92 eV.", "The bands have a gap of 0.59 eV, against a gap of 0.67 eV without spin–orbit coupling.", "Within 0.3 eV of their top, the valence bands have maxima at Γ (one valley, shared by 2 bands).", "The undoped values hang on the gap, and the coefficient above all on the assumption that electrons and holes have the same relaxation time. At 300, 600 and 900 K the two sets disagree even in its sign, so the bands alone don't settle it. At 300 K they hold only for a perfect crystal, since a real one's defects can outnumber so few carriers. At 300 K the coefficient can be tens of μV/K off, since the sums count no state over 18 kT from the Fermi level.", "The highest power factor is sought among the dopings of 10¹⁷ to 10²¹ per cm³ that give the coefficient the carriers' own sign, and leave the Fermi level within 0.5 eV of the gap. At 300, 600 and 900 K its coefficient is under 100 μV/K in size, so the carriers' own conduction of heat would leave a poor thermoelectric.", "The remaining notes are on the crystal's structure and ground state.", "At its size, the gap in r²SCAN is typically 20 to 40% too narrow, by our tests, and can be under half the real one."]}, "run_times": {"this_property": ["r²SCAN+SOC single point with band energies, 4 runs (8 atoms, 5×5×5 k-mesh): from 11 s (bands at 27 k-points) to 47 s (bands at 221 k-points) on 16 vCPUs (AMD EPYC), summing to 2.0 min.", "BoltzTraP2, band interpolation and Boltzmann transport (8 atoms, 18 bands, 493 irreducible k-points): 16 s on 4 vCPUs (AMD EPYC).", "BoltzTraP2, band interpolation and search for valleys (8 atoms, 18 bands, 493 irreducible k-points): 17 s on 4 vCPUs (AMD EPYC).", "Together these used 34 vCPU-minutes."]}}